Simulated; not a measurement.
{"formula": "CdInSnS4", "space_group": "Imma", "property": "band gap", "method": {"name": "HSE06, without phonons or spin–orbit coupling, but for the values that name the coupling", "program": "dft", "known_error": "In our tests HSE06 closed several narrow gaps, of up to 0.3 eV, and an optical one of 0.75 eV. A zero can also be false where the real crystal has a lower symmetry."}, "notes": ["The calculation keeps the crystal's symmetry, so it could miss a gap that needs orbitals or charges to order, or atoms to pair."], "values": {"band_gap_eV": 0.0, "band_gap_with_spin_orbit_eV": 0.0}, "structure": {"cell": {"a": 7.676, "b": 7.82, "c": 11.161}, "sites": [["Cd", "4e", 0, 0.25, 0.6278], ["In", "4a", 0, 0, 0], ["Sn", "4c", 0.25, 0.25, 0.25], ["S", "8h", 0, 0.0089, 0.236], ["S", "8i", 0.2316, 0.25, 0.0073]], "relaxed_in": "r²SCAN", "starting_structure": "a calculated one from the Alexandria database"}, "ground_state": {"method": "r²SCAN", "program": "dft", "energy_above_hull_meV_per_atom": 74, "band_gap_eV": 0.0, "band_gap_with_spin_orbit_eV": 0.0, "magnetic_order": "none"}, "notes_on_the_results": {"notes": ["When HSE06 is made self-consistent with spin–orbit coupling, there is still no gap."]}, "run_times": {"this_property": ["HSE06 single point with band energies (14 atoms, 48 k-points, bands at 6 k-points): 59 s on 16 vCPUs (Intel Xeon).", "r²SCAN+SOC single point with band energies (14 atoms, 72 k-points, with a search for the band edges over many further k-points): 33 s on 16 vCPUs (Intel Xeon).", "HSE06+SOC single point with band energies (14 atoms, 48 k-points, bands at 3 k-points): 5.7 min on 32 vCPUs (Intel Xeon).", "Together these used 3.4 vCPU-hours."]}}